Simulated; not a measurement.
{"formula": "ZnGa2TeSe3", "space_group": "P1", "property": "band gap under pressure", "method": {"name": "r²SCAN+rVV10, from cells of slightly less and more volume with the shape and atoms relaxed, at 0 K", "program": "dft", "known_error": "In our tests of r²SCAN on nine mostly stiff crystals without moments, the gap's dE/d ln V was on average 1.0 eV from the measured one and its dE/dP 7 meV per GPa, though a soft crystal's error per GPa can be many times that."}, "notes": ["The slopes leave out spin–orbit coupling, which can change them.", "The remaining notes are on the crystal's structure and ground state.", "The gap in r²SCAN+rVV10 is typically 20 to 30% too narrow, by our tests.", "With spin–orbit coupling a gap in r²SCAN+rVV10 is usually too narrow, so it needn't be nearer the real one than the gap without."], "values": {"gap_slope_with_pressure_meV_per_GPa": 66.2, "gap_slope_with_log_volume_eV": -2.92, "least_direct_gap_slope_with_log_volume_eV": -2.92, "hydrostatic_bulk_modulus_GPa": 44.1}, "structure": {"cell": {"a": 5.637, "b": 5.667, "c": 6.764, "alpha": 113.46, "beta": 113.7, "gamma": 91.03}, "sites": [["Zn", "1a", 0, 0, 0], ["Ga", "1a", 0.5183, 0.486, 0.0026], ["Ga", "1a", 0.7764, 0.2599, 0.5149], ["Te", "1a", 0.3804, 0.8599, 0.284], ["Se", "1a", 0.1441, 0.1124, 0.7433], ["Se", "1a", 0.6214, 0.6186, 0.7418], ["Se", "1a", 0.9036, 0.3896, 0.2647]], "relaxed_in": "r²SCAN+rVV10", "starting_structure": "a calculated one from the Open Quantum Materials Database"}, "ground_state": {"method": "r²SCAN+rVV10", "program": "dft", "energy_above_hull_meV_per_atom": 13, "band_gap_eV": 1.73, "band_gap_with_spin_orbit_eV": 1.62, "magnetic_order": "none"}, "notes_on_the_results": {"notes": ["With 2% less and more volume (steps of 0.02 in ln V), and the shape and atoms relaxed, the pressure changes by +0.92 and −0.84 GPa, which is a bulk modulus of 44.1 GPa. Each 1% of volume changes a by 0.34%, b by 0.36% and c by 0.25%, and the angles too.", "The r²SCAN+rVV10 gap changes by +57 meV when squeezed and by −60 meV when stretched, so dE/d ln V is −2.92 eV and dE/dP is 66.2 meV per GPa.", "The gap stays direct, so the least direct gap has nearly the same slope."]}, "run_times": {"this_property": ["r²SCAN+rVV10 relaxation in a fixed cell, 9 runs (7 atoms, 294 k-points): from 19 s (1 step) to 50 s (5 steps) on 16 vCPUs (AMD EPYC), summing to 5.7 min.", "r²SCAN+rVV10 single point with band energies, 3 runs (7 atoms, 4×4×4 k-mesh): from 10 s (bands at 106 k-points) to 11 s (bands at 124 k-points) on 16 vCPUs (AMD EPYC), summing to 31 s.", "Together these used 99 vCPU-minutes."]}}